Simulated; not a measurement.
{"reaction": "[ZnMe(NEtMe)]2 → 2 ZnMe(NEtMe)", "what": "Splitting the dimer of (ethylmethylamido)(methyl)zinc, in the gas", "ligands": {"Me": "methyl", "NEtMe": "ethylmethylamido"}, "about": "Each species is calculated as one uncharged molecule in vacuum, in its lowest form found, whatever its form in a real solid, liquid or vapour. Molecules are chosen to fill series, and some have never been made.", "series": ["Splitting the dimer of Zn(NEtMe)Z, in the gas", "Splitting the dimer of ZnMeZ, in the gas"], "method": {"program": "The DFT code, in Gaussian basis sets, with all electrons and scalar relativity (X2C).", "structures": "Shapes, conformers and spins were searched with the learned potential OrbMol-v2. The lowest few of each spin were then relaxed in PBE0-D3(BJ), which also gave the harmonic vibrations. That used x2c-TZVPPall on C and H, and the energies' basis on other atoms.", "energies": "Single points on those structures, each with a search for lower electronic states, in x2c-TZVPPall (quadruple zeta from K on) with added diffuse functions, and with no counterpoise correction. Open shells are unrestricted, and so is a singlet where that lowers it. Each species has the spin that is lowest in ωB97M-V, which is the main method. ωB97M(2) is a double hybrid.", "CCSD(T)": "On restricted Hartree–Fock orbitals, in x2c-TZVPPall, plus MP2's change on going to x2c-QZVPPall with added diffuse functions. Hf to Hg instead have cc-pwCVTZ-PP and cc-pwCVQZ-PP, with core potentials. The valence is correlated, with any shells just under it, and the rest is frozen. It isn't extrapolated to a complete basis.", "thermal_terms": "An ideal gas at 1 bar, of rigid rotors with PBE0-D3(BJ)'s unscaled harmonic vibrations. The entropy of modes under about 100 cm⁻¹ is damped by Grimme's formula. Only one conformer counts, so entropies and free energies of floppy molecules are rough. All the methods share these terms, and the spin–orbit shift.", "charges_and_bond_orders": "Intrinsic charges and spin populations come from the DFT code's own form of intrinsic atomic orbitals, and bond orders are Wiberg–Mayer indices in similar orbitals.", "spin_orbit_coupling": "Only degenerate radicals' first-order lowering is counted, from their PBE0 orbitals, or for a free atom from the DFT code's built-in PBE atom."}, "check_against_measurements": "This reaction counts as unchecked, as the check had too few cases like it. On 20 measured enthalpies of splitting dimers (halides of Li, Na, K, Al, Ga, In, Sn and Fe, and Al2Me6), ωB97M-V is off by a mean of 5 kJ/mol (3.1%), and passes the marks that were set beforehand.", "check_of_the_search": "Of 139 random reactions that were searched again, with 2.5 times the effort and other random starts, 0 of 263 species and 2 of 32 saddles came out over 4 kJ/mol lower. The largest fall in a barrier was 41 kJ/mol (13%). The reaction enthalpies moved by a mean of 0.1 kJ/mol (0.04%). That leaves out 1 whose repeat hadn't ended.", "products_less_reactants": {"enthalpy_at_298_K_kJ_per_mol": {"ωB97M-V": 129.4, "PBE0-D3(BJ)": 126.7, "r²SCAN-D4": 126.0, "ωB97M(2)": 134.4, "CCSD(T)": 151.8}, "agreement": "The 5 values agree on its sign. They span 26 kJ/mol, or 20% of ωB97M-V's.", "its_parts_kJ_per_mol": {"ωB97M-V electronic energy": 134.1, "spin–orbit shift": 0.0, "PBE0-D3(BJ) zero-point energy": -4.5, "heating to 298 K": -0.3}, "PBE0-D3(BJ)_entropy_at_298_K_J_per_mol_K": 203, "ωB97M-V_Gibbs_energy_at_1_bar_kJ_per_mol": {"298 K": 69, "500 K": 26, "700 K": -16}, "D3(BJ)_dispersion's_part_of_PBE0's_value_kJ_per_mol": 33.4}, "ceilings_on_the_rate": {"method": "A rough ceiling, as no path was searched: the equilibrium constant, times the rate at which the two products would rejoin if every collision of hard spheres 5 Å across did so, and at most kT/h. A barrier to rejoining, a change of spin or the need to line up makes the real rate lower, perhaps by powers of ten. It's the forward rate alone, in the high-pressure limit, so a small molecule at a reactor's pressure can be far slower, and a surface far faster. The rates aren't checked against measurements, and an error of 10 kJ/mol changes one 8-fold at 300 °C. The methods share their entropies, whose error can be tenfold too, and isn't in the spread.", "200 °C": {"log10_of_the_rate_per_s": {"ωB97M-V": 5.9, "PBE0-D3(BJ)": 6.2, "r²SCAN-D4": 6.2, "ωB97M(2)": 5.3, "CCSD(T)": 3.4}, "spread_across_methods_in_powers_of_ten": 2.8, "in_ωB97M-V": {"set_by": "the products' parting", "ΔH_kJ_per_mol": 126, "log10_of_the_prefactor_of_exp(−ΔH/RT)_per_s": 19.8}}, "300 °C": {"log10_of_the_rate_per_s": {"ωB97M-V": 8.4, "PBE0-D3(BJ)": 8.6, "r²SCAN-D4": 8.7, "ωB97M(2)": 7.9, "CCSD(T)": 6.3}, "spread_across_methods_in_powers_of_ten": 2.4, "in_ωB97M-V": {"set_by": "the products' parting", "ΔH_kJ_per_mol": 125, "log10_of_the_prefactor_of_exp(−ΔH/RT)_per_s": 19.7}}, "400 °C": {"log10_of_the_rate_per_s": {"ωB97M-V": 10.1, "PBE0-D3(BJ)": 10.3, "r²SCAN-D4": 10.4, "ωB97M(2)": 9.7, "CCSD(T)": 8.3}, "spread_across_methods_in_powers_of_ten": 2.0, "in_ωB97M-V": {"set_by": "the products' parting", "ΔH_kJ_per_mol": 123, "log10_of_the_prefactor_of_exp(−ΔH/RT)_per_s": 19.6}}}, "species": [{"species": "[ZnMe(NEtMe)]2", "name": "(ethylmethylamido)(methyl)zinc dimer", "formula": "C8H22N2Zn2", "spin": "singlet", "starts_relaxed": {"by the learned potential": 64, "by DFT, until clearly higher": 1}, "in_PBE0-D3(BJ)": {"bonds_to_the_centre": [{"ligand": "Me", "count": 2, "distances_Å": {"Zn–C": 1.949}, "bond_order": 0.6, "relaxed_force_constant_N_per_m": 211, "ligand's_intrinsic_charge_e": -0.59}, {"ligand": "NEtMe", "count": 2, "binds": "bridging", "distances_Å": {"Zn–N": [2.036, 2.036]}, "sum_of_those_bonds'_orders": 0.48, "ligand's_intrinsic_charge_e": -0.7}], "angles_degrees": {"C–Zn–N": [135], "N–Zn–N": [90]}, "distance_between_the_centres_Å": 2.884, "bond_order_between_the_centres": 0.0, "centre's_charge_e": {"intrinsic": 1.28, "Bader": 0.98}, "dipole_moment_D": 0.06, "highest_filled_level_eV": -6.04, "orbital_gap_eV": 5.71, "zero_point_energy_kJ_per_mol": 765.3, "entropy_at_298_K_J_per_mol_K": 606, "strongest_harmonic_infrared_bands_[cm⁻¹,km/mol]": [[2963, 148], [2975, 212], [3022, 111], [3085, 126], [3125, 96]], "atoms_Å": "Zn 0.000 0.000 0.000; C -1.391 0.266 -1.339; H -2.313 0.620 -0.870; H -1.628 -0.660 -1.867; H -1.097 1.013 -2.081; C -0.941 -1.121 2.886; C -0.298 -2.166 1.998; N 0.674 -1.585 1.087; C 1.257 -2.629 0.261; H -1.471 -0.366 2.295; H -0.195 -0.608 3.502; H -1.667 -1.573 3.562; H 0.183 -2.930 2.628; H -1.082 -2.690 1.431; H 1.771 -3.390 0.865; H 1.993 -2.212 -0.433; H 0.498 -3.148 -0.340; Zn 2.075 -0.395 1.963; C 3.488 -0.663 3.278; H 3.816 -1.704 3.313; H 4.360 -0.041 3.066; H 3.136 -0.398 4.279; C 3.006 0.746 -0.909; C 2.359 1.784 -0.016; N 1.389 1.193 0.890; C 0.799 2.230 1.722; H 3.538 -0.009 -0.321; H 2.263 0.234 -1.528; H 3.731 1.205 -1.582; H 1.875 2.550 -0.642; H 3.140 2.310 0.555; H 0.282 2.992 1.121; H 0.065 1.805 2.412; H 1.555 2.750 2.326"}}, {"species": "ZnMe(NEtMe)", "name": "(ethylmethylamido)(methyl)zinc", "formula": "C4H11NZn", "spin": "singlet", "starts_relaxed": {"by the learned potential": 32, "by DFT, until clearly higher": 1}, "in_PBE0-D3(BJ)": {"bonds_to_the_centre": [{"ligand": "Me", "count": 1, "distances_Å": {"Zn–C": 1.911}, "bond_order": 0.64, "relaxed_force_constant_N_per_m": 242, "ligand's_intrinsic_charge_e": -0.54}, {"ligand": "NEtMe", "count": 1, "distances_Å": {"Zn–N": 1.811}, "bond_order": 0.47, "relaxed_force_constant_N_per_m": 336, "ligand's_intrinsic_charge_e": -0.71}], "angles_degrees": {"C–Zn–N": [179]}, "centre's_charge_e": {"intrinsic": 1.25, "Bader": 0.92}, "dipole_moment_D": 0.24, "highest_filled_level_eV": -5.55, "orbital_gap_eV": 5.24, "zero_point_energy_kJ_per_mol": 380.4, "entropy_at_298_K_J_per_mol_K": 405, "strongest_harmonic_infrared_bands_[cm⁻¹,km/mol]": [[1219, 69], [1281, 76], [2937, 168], [2950, 193], [3088, 61]], "atoms_Å": "Zn 0.000 0.000 0.000; C -0.831 -0.445 -1.662; H -1.747 -1.018 -1.503; H -0.166 -1.036 -2.294; H -1.096 0.463 -2.208; C 1.103 2.687 0.802; C 1.291 1.687 1.923; N 0.778 0.389 1.588; C 0.947 -0.569 2.646; H 1.623 2.361 -0.105; H 1.499 3.666 1.073; H 0.042 2.814 0.565; H 2.364 1.626 2.172; H 0.798 2.072 2.832; H 0.431 -0.261 3.569; H 0.547 -1.546 2.364; H 2.007 -0.715 2.908"}}], "notes_on_the_results": {"remarks": ["The dimer is bridged by 2 NEtMe."]}, "run_times": ["search over shapes, conformers and spins, with the learned potential OrbMol-v2, 2 runs (17 to 34 atoms): 44 to 448 s each on 4 vCPUs (AMD EPYC).", "PBE0-D3(BJ) relaxations and vibrations, in the DFT code (34 atoms): 435 s on 16 vCPUs (AMD EPYC).", "single points in four functionals, with PBE0's charges and bond orders, in the DFT code (34 atoms): 232 s on 16 vCPUs (AMD EPYC).", "PBE0-D3(BJ) relaxations and vibrations, in the DFT code (17 atoms): 120 s on 8 vCPUs (AMD EPYC).", "single points in four functionals, with PBE0's charges and bond orders, in the DFT code (17 atoms): 71 s on 8 vCPUs (AMD EPYC).", "CCSD(T) in a triple-zeta basis, and MP2 in a quadruple-zeta one, in the DFT code (34 atoms): 85 s on one H200.", "CCSD(T) in a triple-zeta basis, and MP2 in a quadruple-zeta one, in the DFT code (17 atoms): 223 s on 16 vCPUs (AMD EPYC)."]}